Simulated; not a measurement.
{"formula": "SrFeNiAs2", "space_group": "I-4m2", "property": "magnetic moments under pressure", "method": {"name": "r²SCAN, from cells of slightly less and more volume with the shape and atoms relaxed, at 0 K", "program": "dft", "known_error": "In our tests of r²SCAN on three strongly magnetic metals, the net moment's fall with pressure was within 12% of the measured one in two of them, but three times too small in YFe₂, and in 29 crystals whose d ln m/d ln V was 1 or more, another meta-GGA found no magnetic order in half, and typically differed by a factor of two in the rest."}, "notes": ["The remaining notes are on the crystal's structure and ground state.", "r²SCAN can give a metal moments that are too large, or that the real one lacks, and can choose the wrong order."], "values": {"log_moment_slope_with_log_volume": 0.54, "hydrostatic_bulk_modulus_GPa": 66.4}, "structure": {"cell": {"a": 4.017, "c": 11.758}, "sites": [["Sr", "2a", 0, 0, 0], ["Fe", "2c", 0, 0.5, 0.25], ["Ni", "2d", 0, 0.5, 0.75], ["As", "4e", 0, 0, 0.3563]], "relaxed_in": "r²SCAN", "starting_structure": "a calculated one from the Open Quantum Materials Database"}, "ground_state": {"method": "r²SCAN", "program": "dft", "energy_above_hull_meV_per_atom": 0, "magnetic_order": "antiferromagnetic"}, "notes_on_the_results": {"notes": ["With 2% less and more volume (steps of 0.02 in ln V), and the shape and atoms relaxed, in the same magnetic order, the pressure changes by +1.38 and −1.28 GPa, which is a bulk modulus of 66.4 GPa. Each 1% of volume changes a by 0.20% and c by 0.61%.", "The integral of the spin density's size, which is 0.65 μB per atom, changes by −1.09% when squeezed and by +1.08% when stretched, so d ln m/d ln V is 0.54."]}, "run_times": {"this_property": ["r²SCAN relaxation in a fixed cell, 6 runs (10 atoms, 560 k-points, spin-polarised): from 27 s (2 steps) to 46 s (3 steps) on 16 vCPUs (AMD EPYC), summing to 3.5 min."]}}